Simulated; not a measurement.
{"material": "amorphous C₆₁Si₂₆N₁₃ at 2.732 g/cm³", "nominal_atomic_percent": {"C": 61.0, "N": 13.0, "Si": 26.0}, "how_its_cells_were_made": "Learned potentials (NEPs) cooled 6 melts of about 100 atoms (starting temperature 4300 to 4500 K) at 9.7 to 38 K/ps, at the stated density. Of several coolings of each, the amorphous one of lowest energy was annealed by the learned potential PET-MAD. The amorphous ones were 5 from NEP89. VASP, in r²SCAN+rVV10 without spin, then relaxed each glass's atoms at 0 K. Springs hindered gas molecules from forming while it was hot. The density is an input. So fast a quench leaves far more dangling bonds than a real film has, and the composition may really crystallise or unmix.", "remarks": ["Some of these results are doubtful; see the notes after them."], "cell": "Number 4 of 5. One cell's values scatter about the glass's.", "atoms_in_the_cell": {"C": 60, "N": 12, "Si": 26}, "structure": {"method": "A learned potential's quench, last relaxed in r²SCAN+rVV10 by our DFT code.", "cubic_cell_side_angstrom": 9.946, "positions_angstrom": {"C": [[2.68, 4.41, 2.87], [8.01, 2.27, 2.97], [7.95, 9.7, 6.43], [7.17, 4.88, 5.12], [1.61, 0.91, 4.2], [3.4, 6.86, 1.41], [1.01, 7.21, 4.79], [9.4, 9.33, 2.5], [9.24, 7.83, 2.37], [3.15, 0.56, 0.33], [1.33, 9.63, 4.96], [7.32, 5.72, 0.46], [6.16, 3.0, 7.4], [3.57, 5.51, 0.88], [0.68, 1.85, 3.75], [8.64, 5.51, 0.56], [0.24, 4.78, 4.13], [9.67, 6.78, 8.76], [0.41, 8.7, 0.57], [6.23, 0.27, 0.88], [3.49, 4.84, 8.47], [9.55, 6.56, 0.21], [0.26, 7.98, 8.23], [0.27, 7.3, 5.99], [3.28, 4.34, 1.55], [7.49, 7.64, 4.13], [6.24, 4.66, 0.25], [1.7, 8.39, 4.36], [8.89, 0.14, 3.51], [3.76, 2.91, 1.22], [6.51, 6.91, 0.07], [6.12, 0.98, 9.65], [2.78, 7.01, 2.64], [0.06, 0.98, 0.35], [7.77, 3.7, 2.53], [0.52, 8.33, 6.88], [2.29, 5.81, 3.28], [1.16, 5.99, 4.07], [9.28, 6.21, 6.4], [0.12, 9.84, 1.31], [5.55, 5.78, 9.36], [2.49, 8.34, 3.2], [9.9, 7.52, 1.12], [0.44, 8.99, 9.17], [1.03, 9.68, 6.39], [3.38, 9.48, 1.31], [3.02, 0.09, 8.98], [3.85, 8.11, 0.72], [0.13, 0.42, 8.97], [7.0, 9.02, 7.18], [8.93, 5.86, 7.89], [9.14, 1.58, 3.48], [4.52, 0.5, 6.54], [3.07, 0.85, 3.68], [4.13, 5.44, 9.48], [6.55, 7.59, 6.85], [2.9, 2.01, 0.64], [3.03, 9.56, 2.66], [5.0, 2.7, 2.14], [8.44, 7.03, 3.16]], "N": [[4.66, 3.19, 4.96], [1.74, 4.84, 6.65], [8.28, 3.03, 9.44], [2.99, 2.43, 7.19], [4.78, 8.2, 4.63], [4.44, 5.79, 5.76], [0.85, 3.37, 8.82], [0.45, 3.52, 1.48], [6.14, 0.43, 4.0], [9.13, 3.37, 6.68], [3.52, 7.47, 7.33], [5.48, 5.59, 3.18]], "Si": [[9.47, 0.58, 7.21], [8.4, 5.1, 3.58], [9.26, 3.93, 8.35], [2.76, 0.72, 7.31], [8.8, 3.78, 1.01], [2.21, 3.75, 7.92], [7.61, 6.62, 5.66], [6.38, 1.3, 2.5], [5.35, 4.8, 4.76], [0.2, 4.65, 5.92], [6.58, 2.86, 9.19], [3.86, 8.42, 8.78], [4.63, 9.93, 4.75], [4.64, 2.4, 6.54], [3.82, 2.67, 3.56], [1.09, 2.46, 0.32], [1.04, 3.52, 3.05], [7.6, 9.47, 4.58], [6.93, 6.47, 8.28], [4.81, 7.42, 6.15], [5.61, 9.84, 8.12], [5.75, 7.37, 3.35], [5.98, 4.31, 2.06], [7.44, 3.58, 6.34], [3.21, 5.77, 6.94], [5.76, 8.31, 1.12]]}}, "density": {"method": "It's an input.", "g_per_cm3": 2.73}, "pressure": {"method": "The static pressure at that density, in r²SCAN+rVV10 by our DFT code.", "known_error": "It was within 1.5 GPa of VASP's in 19 films. It depends on the quench, and isn't a prediction of a deposited film's stress.", "gpa": 0.4}, "thermal_conductivity": {"method": "Calculated by the harmonic theory of Allen and Feldman, in r²SCAN+rVV10 without spin, by our plane-wave PAW DFT code. That relaxed the cell's atoms again at its volume, to 0.003 eV/Å, and found its force constants by perturbation theory, at 500 eV and the k-point (¼, ¼, ¼). They were interpolated to 4×4×4 wavevectors. The long-ranged forces of the Born charges are left out in this cell, where the filled and empty levels at that k-point, which may be a defect's, lie within 0.5 eV, and the levels there are smeared by 0.05 eV. A mode's diffusivity sums its couplings to the others by the heat flux, and we gave that sum's delta function a Gaussian's standard deviation of 2.2 meV, which is four spacings of the lower half of the modes. The modes have Bose–Einstein statistics, and the structure is frozen at every temperature. Anharmonicity, the long free paths of sound waves, any electrons' heat and a film's interfaces are left out.", "known_error": "It failed its check, and can read far too low. For 17 films of silicon nitride, silicon and carbon at room temperature, it gave a median 0.7 of the measured value, and 0.4 to 1.0 for eight in ten. It told them apart no better than one constant does. Hydrogenated silicon came out at a third of the measured value, and a bulk diamond-like carbon at under a tenth. Three carbon films read 0.8 to 1.5 at room temperature, and 0.4 to 0.9 at 100 K.", "cautions": ["Some of these results are doubtful; see the notes after them."], "at_300_k_w_per_m_k": 1.36, "along_x_y_and_z_at_300_k_w_per_m_k": [1.07, 1.39, 1.62], "by_temperature_w_per_m_k": {"100 K": 0.466, "150 K": 0.785, "200 K": 1.04, "250 K": 1.22, "300 K": 1.36, "400 K": 1.54, "500 K": 1.65, "600 K": 1.72}, "notes_on_the_results": {"cautions": ["In this cell, halving or doubling the Gaussian changes the value at 100 K by 20%."]}}, "notes_on_the_results": {"remarks": ["1 of the 6 melts ended with crystallites or stacked layers, and is left out."]}, "run_times": ["r²SCAN+rVV10 relaxation, perturbation theory and Allen–Feldman sums in our DFT code (98 atoms): 410 s on 16 vCPUs (AMD EPYC)."]}